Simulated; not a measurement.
{"formula": "La2Te2S", "space_group": "Cmc2_1", "property": "electric field gradients and quadrupole couplings", "method": {"name": "r²SCAN+rVV10", "program": "dft", "known_error": "In our tests on 74 crystals, 83 quadrupole couplings of various elements lay typically 10% from the measured ones, and within 25% four times in five, though small ones can be far off."}, "notes": ["The gradients are for atoms at rest. Vzz is the tensor's principal value of largest size. A coupling is the size of eQVzz/h, for the isotope's tabulated quadrupole moment Q (Stone, IAEA, INDC(NDS)-0833, 2021). A site's number counts its element's sites in the structure's order.", "Spin–orbit coupling is left out, which can move the gradients at and beside Te. In our tests it moved some heavy elements' by next to nothing, and Bi's in Bi₂Se₃ by over half.", "The remaining notes are on the crystal's structure and ground state.", "The gap in r²SCAN+rVV10 is typically 20 to 30% too narrow, by our tests.", "With spin–orbit coupling a gap in r²SCAN+rVV10 is usually too narrow, so it needn't be nearer the real one than the gap without."], "structure": {"cell": {"a": 4.541, "b": 17.77, "c": 8.223}, "sites": [["La", "4a", 0, 0.0514, 0], ["La", "4a", 0, 0.3228, 0.0772], ["Te", "4a", 0, 0.3023, 0.4709], ["Te", "4a", 0, 0.4501, 0.8037], ["S", "4a", 0, 0.0955, 0.6607]], "relaxed_in": "r²SCAN+rVV10", "starting_structure": "a calculated one from the Alexandria database"}, "values": {"sites": {"La1": {"Vzz_1e21_V_per_m2": -9.94, "asymmetry": 0.23, "Vzz_axis": "at 18° to its shortest bond (to S)", "isotope": "139La", "quadrupole_coupling_size_MHz": 49.5, "highest_NQR_line_MHz": 10.6}, "La2": {"Vzz_1e21_V_per_m2": -9.31, "asymmetry": 0.77, "Vzz_axis": "along a", "isotope": "139La", "quadrupole_coupling_size_MHz": 46.4, "highest_NQR_line_MHz": 9.31}, "Te1": {"Vzz_1e21_V_per_m2": -3.61, "asymmetry": 0.01}, "Te2": {"Vzz_1e21_V_per_m2": -8.39, "asymmetry": 0.06}, "S": {"Vzz_1e21_V_per_m2": -1.8, "asymmetry": 0.22, "isotope": "33S", "quadrupole_coupling_size_MHz": 3.03, "highest_NQR_line_MHz": 1.52}}}, "ground_state": {"method": "r²SCAN+rVV10", "program": "dft", "energy_above_hull_meV_per_atom": 41, "magnetic_order": "none"}, "run_times": {"this_property": ["r²SCAN+rVV10 single point with electric field gradients (10 atoms, 144 k-points): 62 s on 4 vCPUs (AMD EPYC)."]}}